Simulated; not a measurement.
{"formula": "TaIrCuGa", "space_group": "F-43m", "property": "Bader charges", "method": {"name": "r²SCAN, with Bader's analysis of the density", "program": "our DFT code", "known_error": "In our tests on over 100 crystals, our DFT code's and VASP's mean charges of an element differed by 0.01 e in the median, and by about 0.3 e at most, in perchlorates, where our DFT code's match a calculation with all the electrons."}, "notes": ["A Bader charge is not an oxidation state: in a salt it's usually smaller, and in an alloy it also counts how the atoms share the space.", "Our own script averages the atoms' charges, and gives any maximum of the density on a bond between two like atoms of a non-metal or metalloid to those atoms.", "The values leave out spin–orbit coupling.", "The remaining notes are on the crystal's structure and ground state.", "In an intermetallic compound, boride, carbide or silicide of a transition metal, the gap in r²SCAN can be too wide as well as too narrow."], "values": {"mean_charges_e": {"Ta": 1.42, "Ir": -1.68, "Cu": -0.1, "Ga": 0.36}, "mean_basin_volumes_Å3": {"Ta": 13.1, "Ir": 20.9, "Cu": 11.9, "Ga": 12.4}}, "structure": {"cell": {"a": 6.154}, "sites": [["Ta", "4a", 0, 0, 0], ["Ir", "4c", 0.25, 0.25, 0.25], ["Cu", "4d", 0.75, 0.75, 0.75], ["Ga", "4b", 0.5, 0.5, 0.5]], "relaxed_in": "r²SCAN", "starting_structure": "a calculated one from the Open Quantum Materials Database"}, "ground_state": {"method": "r²SCAN", "program": "our DFT code", "energy_above_hull_meV_per_atom": 78, "magnetic_order": "none"}, "run_times": {"this_property": ["Our DFT code, r²SCAN single point with Bader charges (4 atoms, 9×9×9 k-mesh): 13 s on 4 vCPUs (AMD EPYC)."]}}